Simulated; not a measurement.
{"material": "amorphous SiO₂/largely crystalline HfO₂ with an oxide layer of Pm, at 3.6×10¹⁴ cations/cm²", "family": "thinner and thicker dipole layers between amorphous silica and largely crystalline hafnia", "design": {"dopant": "Pm", "codopant": null, "share": 50, "cations": 4}, "added_cations_1e14_per_cm2": {"Pm": 3.63}, "method": "Learned potentials made this structure. NEP89 quenched the two films, and PET-MAD relaxed them, and then, with every mass set to 25 u, melted the middle of the stack at 5000 K, held it at 3200 K for 4.5 ps, cooled it to 1400 K in 9 ps and then to 100 K, and relaxed it. r²SCAN in our DFT code at 500 eV (PAW, Γ point, dipole correction) then relaxed it for up to 12 steps, towards 0.12 eV/Å. Atoms tagged 0 stayed where the potentials put them, and those tagged 2 moved as one body. The undoped stacks' and crystalline oxides' values were calculated beforehand in our DFT code, with the same PAW files. A threshold shift is the vacuum step of a blank, which is the same stack with a layer of HfO₂, less this stack's. The learned potential is poor for open 4f shells, so it melted La in place of Pm, and only the DFT relaxation tells the two apart. There Pm is trivalent, with its 4f electrons held in the core, so their levels are left out of the gap. The blank's layer has as many cations as this one. What HSE06 adds to the blank is taken from a blank with eight. No cell was tested for whether bonds still join the silica to the hafnia.", "check_against_measurements": "At this dose the method failed its check. With La, Al and Y, mean shifts from the blank were 0.165 V off, where predicting no shift gives 0.166, though the three came out in the measured order. From the stack with no layer, which wasn't the check's zero, they were 0.05 V off. The measured values were interpolated or scaled from other doses, and the other elements and quantities are unchecked at this one. No measured shift was compared for Pm.", "limits": "There is no silicon channel, gate metal or fixed charge, and the layer was put at the interface by hand. The potentials have no explicit long-range electrostatics. PET-MAD's energies favour large dipoles more than r²SCAN's do, so it probably exaggerates differences between layers. The slab's free faces can set its gap. The melt's height is fixed by an assumed volume for each oxide, which the added thickness mostly repeats.", "note": "This is one small glass. Its step scatters from glass to glass by 0.6 to 1.2 V, depending on the layer, so only the mean of many is a prediction. A state's shares are as our DFT code divides it among the atoms, and another division would give other shares.", "caution": "Some of these results are doubtful; see the notes after them.", "zero_of_the_shifts": "The blank only adds HfO₂ to HfO₂, which should shift nothing, yet its vacuum step lies 0.21 ± 0.05 V from that of the stack with no layer, for an unknown cause. So the zero of these shifts is unsure by about that much, and those from the blank were mostly more negative than the measured ones.", "threshold_shift_of_all_cells_V": {"mean": -0.421, "standard_error": 0.082, "cells": 128, "mean_from_the_stack_with_no_layer": -0.207}, "r2SCAN": {"vacuum_step_hafnia_less_silica_eV": -1.598, "slab_gap_eV": 3.795, "highest_filled_state_shares": {"O": 0.95, "Si": 0.04, "Hf": 0.01, "Pm": 0.01}, "lowest_empty_state_shares": {"O": 0.46, "Si": 0.0, "Hf": 0.28, "Pm": 0.26}, "threshold_shift_V": 0.21, "largest_force_left_eV_per_angstrom": 0.104, "dopants": {"Pm": {"effective_coordination_number": 5.31, "oxygen_bond_angstrom": 2.37, "share_of_its_oxygens_on_Si": 0.33, "share_of_its_oxygens_on_Hf": 0.81}}, "Si_O_Si_bridges": 41, "oxygens_on_one_Si": 14, "O_O_bonds": 0}, "structure_from_the_learned_potentials": {"cell_angstrom": [10.5, 10.5, 28.0], "elements": "O O Si O Si O O O O O Si Si O O O O O O O Si O O Si O O O O O Si O O O O Si O Si O Si O O Si O O O Si O O O Si O Si Si Si Si Si O O O O O O O O O Si Si Si Si O Si O Si O O O Hf O O O O O O O Hf Hf O O O O O Hf Hf O O O O O O Hf Hf O O Hf O Hf O O Hf Hf O Hf Hf O O Hf O Hf O O Hf O O O O O O Hf O Hf O O Hf O O O Hf O Hf Hf O O Hf Hf O O O O Pm Pm O O Pm Pm O", "tags": "1110110010000111110001001100101010111010100110110100000000110000011111112122121211122221112122111121111112211221122212222121222211221112112221121111111111", "positions_angstrom": [[3.35, 4.988, 12.51], [1.114, 6.304, 12.629], [1.174, 0.723, 9.185], [2.556, 7.418, 8.687], [3.917, 9.219, 12.845], [5.399, 1.002, 14.54], [2.048, 0.667, 7.86], [3.734, 3.728, 5.927], [1.349, 9.718, 9.799], [0.396, 8.59, 7.643], [4.088, 7.032, 8.337], [5.14, 9.681, 6.808], [4.251, 5.845, 7.25], [2.465, 9.087, 13.533], [4.918, 6.666, 9.652], [1.065, 3.685, 12.036], [0.294, 7.422, 10.047], [8.33, 3.537, 12.847], [7.866, 5.01, 7.538], [4.957, 4.532, 6.611], [5.914, 10.472, 8.01], [8.116, 10.477, 9.461], [1.022, 4.642, 8.501], [4.654, 8.32, 7.547], [8.844, 1.953, 10.863], [6.28, 8.846, 10.113], [7.579, 8.41, 7.838], [7.849, 2.363, 8.277], [1.188, 3.429, 10.463], [9.134, 9.117, 5.766], [9.154, 1.074, 13.385], [1.551, 3.405, 7.589], [7.195, 4.338, 9.929], [1.189, 8.236, 8.991], [5.141, 8.911, 13.913], [8.256, 1.997, 12.385], [10.403, 3.928, 9.512], [7.139, 3.821, 8.357], [1.54, 4.404, 14.429], [9.204, 5.132, 5.395], [1.759, 4.91, 12.849], [6.347, 9.361, 5.733], [3.873, 10.435, 6.135], [2.139, 4.609, 9.728], [5.449, 7.654, 10.824], [7.524, 7.031, 5.652], [4.269, 2.559, 12.748], [1.632, 1.886, 10.236], [2.306, 0.413, 6.277], [4.122, 8.148, 11.639], [7.704, 5.474, 5.989], [7.001, 9.549, 8.833], [0.225, 5.644, 5.782], [2.143, 3.384, 6.047], [7.676, 8.526, 6.213], [5.615, 3.677, 7.828], [6.231, 4.824, 5.583], [2.024, 1.841, 5.543], [2.712, 2.553, 16.061], [10.191, 1.154, 8.716], [0.423, 7.21, 5.326], [0.58, 5.734, 7.376], [1.295, 9.807, 5.611], [1.266, 4.502, 5.218], [0.193, 8.676, 6.051], [4.444, 4.05, 13.233], [2.665, 4.057, 15.569], [8.735, 1.46, 9.321], [6.361, 6.832, 11.849], [5.221, 1.27, 12.962], [4.325, 0.152, 12.221], [9.132, 0.021, 14.654], [9.178, 6.874, 20.948], [3.691, 3.011, 18.595], [7.428, 9.627, 22.721], [5.68, 8.338, 22.341], [7.23, 5.587, 19.033], [2.182, 4.354, 20.758], [7.417, 6.209, 15.296], [3.932, 1.944, 22.78], [2.368, 5.019, 16.867], [8.094, 9.324, 14.19], [4.113, 4.366, 14.829], [9.184, 3.095, 22.346], [0.429, 0.51, 21.247], [5.686, 4.346, 20.761], [0.434, 1.944, 22.774], [4.012, 0.41, 19.047], [0.539, 10.196, 18.991], [7.403, 3.147, 19.0], [9.178, 8.339, 22.34], [9.152, 4.315, 18.53], [3.925, 9.628, 22.715], [7.429, 7.186, 22.768], [5.705, 2.817, 17.09], [2.776, 10.38, 16.732], [3.797, 5.521, 19.143], [1.681, 8.002, 17.56], [7.43, 5.755, 21.241], [7.436, 1.844, 17.47], [5.768, 0.3, 17.025], [0.285, 7.368, 14.958], [5.944, 9.48, 18.6], [9.14, 6.089, 17.323], [2.405, 9.657, 18.563], [3.927, 7.188, 22.767], [3.93, 4.383, 22.713], [1.945, 4.132, 18.744], [7.188, 6.693, 17.264], [0.425, 9.629, 22.712], [3.928, 5.757, 21.241], [6.414, 9.877, 15.229], [5.34, 5.738, 17.145], [7.434, 1.942, 22.782], [3.93, 0.51, 21.253], [0.431, 4.385, 22.709], [3.507, 6.803, 17.483], [5.684, 9.597, 20.763], [2.18, 6.876, 20.943], [5.684, 3.092, 22.348], [2.182, 1.624, 20.959], [6.701, 1.459, 12.314], [5.679, 6.87, 20.951], [4.158, 8.334, 18.593], [2.177, 9.6, 20.757], [9.182, 4.349, 20.758], [2.183, 3.096, 22.344], [5.683, 1.621, 20.966], [4.018, 1.518, 17.204], [5.912, 4.62, 13.056], [9.18, 1.625, 20.962], [7.431, 0.507, 21.254], [0.468, 5.678, 19.165], [7.576, 8.275, 18.522], [6.08, 8.313, 16.471], [2.179, 8.34, 22.337], [0.318, 3.133, 18.587], [5.544, 4.204, 18.636], [0.429, 5.759, 21.236], [7.434, 4.383, 22.716], [9.174, 9.6, 20.761], [7.464, 5.069, 11.766], [1.643, 8.683, 15.377], [0.43, 7.189, 22.763], [7.3, 0.458, 19.062], [0.106, 10.064, 15.065], [8.701, 3.341, 16.814], [5.384, 6.651, 14.446], [9.507, 5.41, 14.89], [8.168, 0.593, 15.888], [8.88, 6.174, 12.586], [10.274, 7.932, 12.167], [9.902, 8.159, 18.766], [3.35, 7.352, 15.579]]}, "structure_after_r2SCAN": {"cell_angstrom": [10.5, 10.5, 28.0], "elements": "O O Si O Si O O O O O Si Si O O O O O O O Si O O Si O O O O O Si O O O O Si O Si O Si O O Si O O O Si O O O Si O Si Si Si Si Si O O O O O O O O O Si Si Si Si O Si O Si O O O Hf O O O O O O O Hf Hf O O O O O Hf Hf O O O O O O Hf Hf O O Hf O Hf O O Hf Hf O Hf Hf O O Hf O Hf O O Hf O O O O O O Hf O Hf O O Hf O O O Hf O Hf Hf O O Hf Hf O O O O Pm Pm O O Pm Pm O", "tags": "1110110010000111110001001100101010111010100110110100000000110000011111112122121211122221112122111121111112211221122212222121222211221112112221121111111111", "positions_angstrom": [[3.512, 4.903, 12.298], [1.44, 6.4, 12.407], [1.159, 0.706, 9.169], [2.556, 7.418, 8.687], [4.095, 9.204, 12.713], [5.527, 0.934, 14.4], [2.048, 0.667, 7.86], [3.734, 3.728, 5.927], [1.356, 9.712, 9.8], [0.396, 8.59, 7.643], [4.088, 7.032, 8.337], [5.14, 9.681, 6.808], [4.251, 5.845, 7.25], [2.651, 9.175, 13.412], [4.978, 6.62, 9.602], [1.099, 3.731, 11.996], [0.258, 7.432, 10.009], [8.502, 3.568, 12.804], [7.866, 5.01, 7.538], [4.957, 4.532, 6.611], [5.914, 10.472, 8.01], [8.092, 10.501, 9.478], [1.022, 4.642, 8.501], [4.654, 8.32, 7.547], [8.998, 1.979, 10.797], [6.322, 8.816, 10.107], [7.579, 8.41, 7.838], [7.849, 2.363, 8.277], [1.18, 3.419, 10.434], [9.134, 9.117, 5.766], [9.394, 1.124, 13.279], [1.551, 3.405, 7.589], [7.234, 4.325, 9.925], [1.189, 8.236, 8.991], [5.336, 8.828, 13.742], [8.445, 2.033, 12.322], [10.395, 3.934, 9.495], [7.139, 3.821, 8.357], [1.68, 4.493, 14.274], [9.204, 5.132, 5.395], [1.929, 4.958, 12.675], [6.347, 9.361, 5.733], [3.873, 10.435, 6.135], [2.144, 4.597, 9.71], [5.522, 7.588, 10.775], [7.524, 7.031, 5.652], [4.443, 2.52, 12.612], [1.59, 1.868, 10.229], [2.306, 0.413, 6.277], [4.181, 8.075, 11.56], [7.704, 5.474, 5.989], [7.001, 9.549, 8.833], [0.225, 5.644, 5.782], [2.143, 3.384, 6.047], [7.676, 8.526, 6.213], [5.615, 3.677, 7.828], [6.231, 4.824, 5.583], [2.024, 1.841, 5.543], [2.862, 2.549, 15.852], [10.187, 1.105, 8.638], [0.423, 7.21, 5.326], [0.58, 5.734, 7.376], [1.295, 9.807, 5.611], [1.266, 4.502, 5.218], [0.193, 8.676, 6.051], [4.606, 4.018, 13.069], [2.806, 4.058, 15.369], [8.76, 1.453, 9.282], [6.459, 6.8, 11.812], [5.403, 1.244, 12.821], [4.578, 0.096, 12.042], [9.354, 0.016, 14.482], [9.39, 6.79, 20.674], [3.908, 2.951, 18.335], [7.64, 9.543, 22.448], [5.893, 8.254, 22.068], [7.454, 5.535, 18.762], [2.394, 4.271, 20.484], [7.604, 6.192, 15.048], [4.144, 1.86, 22.506], [2.541, 5.006, 16.673], [8.336, 9.333, 13.946], [4.254, 4.386, 14.651], [9.396, 3.012, 22.072], [0.642, 0.427, 20.973], [5.898, 4.262, 20.487], [0.646, 1.861, 22.501], [4.2, 0.365, 18.778], [0.719, 10.097, 18.748], [7.628, 3.105, 18.74], [9.391, 8.255, 22.066], [9.372, 4.275, 18.252], [4.137, 9.545, 22.442], [7.641, 7.103, 22.494], [5.903, 2.782, 16.826], [2.952, 10.336, 16.482], [4.012, 5.453, 18.883], [1.851, 7.94, 17.337], [7.642, 5.672, 20.968], [7.63, 1.818, 17.218], [5.968, 0.249, 16.782], [0.437, 7.357, 14.684], [6.165, 9.428, 18.334], [9.377, 6.084, 17.056], [2.59, 9.606, 18.307], [4.139, 7.105, 22.494], [4.142, 4.3, 22.44], [2.155, 4.034, 18.483], [7.416, 6.663, 17.01], [0.637, 9.546, 22.438], [4.14, 5.674, 20.968], [6.629, 9.824, 14.998], [5.547, 5.721, 16.887], [7.646, 1.858, 22.509], [4.142, 0.427, 20.98], [0.644, 4.301, 22.435], [3.695, 6.763, 17.259], [5.896, 9.513, 20.489], [2.392, 6.793, 20.67], [5.896, 3.009, 22.074], [2.395, 1.541, 20.686], [6.905, 1.469, 12.255], [5.892, 6.787, 20.678], [4.363, 8.298, 18.332], [2.389, 9.517, 20.484], [9.394, 4.266, 20.484], [2.395, 3.012, 22.07], [5.895, 1.538, 20.692], [4.214, 1.465, 16.925], [6.073, 4.6, 12.962], [9.392, 1.541, 20.688], [7.643, 0.424, 20.981], [0.672, 5.616, 18.899], [7.836, 8.244, 18.253], [6.311, 8.276, 16.234], [2.391, 8.257, 22.063], [0.516, 3.062, 18.316], [5.75, 4.163, 18.358], [0.641, 5.676, 20.962], [7.646, 4.299, 22.442], [9.386, 9.516, 20.487], [7.626, 5.082, 11.708], [1.817, 8.638, 15.183], [0.642, 7.105, 22.49], [7.496, 0.41, 18.804], [0.308, 10.043, 14.929], [8.884, 3.354, 16.533], [5.549, 6.591, 14.297], [9.67, 5.411, 14.701], [8.365, 0.543, 15.7], [9.079, 6.169, 12.504], [10.431, 7.894, 12.158], [10.102, 8.056, 18.573], [3.555, 7.31, 15.362]]}, "notes_on_the_results": {"known_limit": "Where our DFT code holds a lanthanide's 4f shell in the core, it uses pslibrary's PAW files with an added f projector. That projector was set by agreement with VASP, so a repeat in VASP isn't wholly independent. "}, "run_times": ["melt and quench of 2 cells with the learned potential PET-MAD, 64 runs (154 atoms): 2,827 to 5,290 s each on 4 vCPUs (AMD EPYC).", "r²SCAN relaxation in our DFT code, 128 runs (154 atoms): 116 to 854 s each on 16 vCPUs (AMD EPYC, Intel Xeon).", "HSE06 single point in our DFT code, 4 runs (154 atoms): 492 to 603 s each on 16 vCPUs (AMD EPYC)."]}